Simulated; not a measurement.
{"formula": "Tl2NbBr4Cl2", "space_group": "C2/m", "property": "relaxed structure and formation energy", "method": {"name": "r²SCAN+rVV10", "program": "our DFT code"}, "notes": ["The values with spin–orbit coupling rest on a further run, with no atom moved and the spins started along c. All the others leave it out. In our tests on six compounds, our DFT code and VASP differed by 0.01 eV per atom on average in the coupling's effect on the formation energy.", "The hull is built from a list of measured and predicted phases of these elements, in the same method. Most of those were relaxed by a learned potential and then loosely by DFT, which in a few left the potential's cell as it was.", "In our tests the cohesive energies of 22 transition metals missed by 0.4 eV per atom on average, and a compound carries its elements' errors in proportion.", "Without spin–orbit coupling, which lowers free atoms of Tl, Pb, Bi and Po, the cohesive energy is too high.", "Our list of phases has no other structure of this formula, so none was compared.", "Its gap is called direct or indirect in the zone of the magnetic cell, which is twice as large as the crystal's primitive cell and folds its bands.", "Without a U, the gap in r²SCAN+rVV10 of a compound with moments on an open d shell can be several times too narrow.", "r²SCAN+rVV10 can choose the wrong magnetic order, or give one to a crystal that really has none."], "structure": {"cell": {"a": 11.816, "b": 7.431, "c": 5.983, "beta": 94.96}, "sites": [["Tl", "4i", 0.3488, 0, 0.7437], ["Nb", "2a", 0, 0, 0], ["Br", "8j", 0.1061, 0.2516, 0.7961], ["Cl", "4i", 0.1456, 0, 0.2929]], "relaxed_in": "r²SCAN+rVV10", "before_relaxation": {"source": "a calculated one from the Alexandria database", "space_group": "C2/m", "cell": {"a": 12.28, "b": 7.652, "c": 6.648, "beta": 101.68}, "sites": [["Tl", "4i", 0.3252, 0, 0.7858], ["Nb", "2a", 0, 0, 0], ["Br", "8j", 0.0935, 0.2432, 0.8135], ["Cl", "4i", 0.1569, 0, 0.2787]]}}, "values": {"formation_energy_eV_per_atom": -1.186, "energy_above_hull_meV_per_atom": 2, "cohesive_energy_eV_per_atom": 3.41, "band_gap_eV": 0.56, "gap_is_direct": false, "least_direct_gap_eV": 0.65, "density_g_per_cm3": 5.66, "volume_Å3_per_atom": 29.08, "magnetic_order": "antiferromagnetic", "kind_of_order_is_decided_in_this_method": true, "net_moment_μB_per_formula_unit": 0.0, "formation_energy_with_spin_orbit_eV_per_atom": -1.144, "band_gap_with_spin_orbit_eV": 0.56, "dimensions_of_bonding": 3, "is_polar": false, "nearest_neighbours_Å": {"Nb–Cl": 2.35, "Nb–Br": 2.61, "Tl–Br": 3.32}, "neighbours": {"Tl": "8 Br at 3.32 to 3.80 Å [distorted TlBr₈ cube]", "Nb": "2 Cl at 2.35 Å (180° apart) and 4 Br at 2.61 Å [NbCl₂Br₄ octahedron]", "Br": "1 Nb at 2.61 Å and 4 Tl at 3.32 to 3.80 Å", "Cl": "1 Nb at 2.35 Å"}, "shortest_distances_of_other_pairs_Å": {"Tl–Cl": 3.45}, "lowest_mixture_of_other_formulas": [{"formula": "Tl2NbBr6", "space_group": "P2_1/c", "share_of_atoms": 0.667, "formation_energy_eV_per_atom": -1.038, "structure_is_from": "Alexandria"}, {"formula": "Tl2NbCl6", "space_group": "I4/mmm", "share_of_atoms": 0.333, "formation_energy_eV_per_atom": -1.486, "structure_is_from": "Alexandria"}], "energy_above_that_mixture_meV_per_atom": 2}, "notes_on_the_results": {"notes": ["DFT reaches this structure both by itself and after a learned potential has taken the relaxation's first steps. No distortion of lower symmetry was looked for, except any that an order of spins or orbitals brings, so the crystal may be unstable against one.", "Through its 8 Br, Tl shares faces with 2 Tl, edges with 6 Tl and 3 Nb, and corners with 4 Tl and 2 Nb. Through its 4 Br and 2 Cl, Nb shares edges with 6 Tl, and corners with 4 Tl.", "The crystal's strongest bonds, judged by their lengths, formed layers before its relaxation, and now form a three-dimensional network. A bond that joins them, Tl–Br, has shortened from 4.73 to 3.80 Å.", "The formation energy is relative to hcp Tl, bcc Nb, solid Br₂ and Cl₂ molecules."], "on_the_method": {"known_error": "On compounds with a large volume per atom in our tests, it missed measured formation enthalpies by 0.06 eV per atom and volumes by 1.7% on average. Its competing phases and elements may have used any of our builds. Put on one zero, their energies agreed within 0.13 meV per atom in nine of ten, but about one magnetic run in fifty ended in another state."}}, "run_times": {"relaxation_and_ground_state": ["The learned potential PET-MAD, first guess at the structure, which DFT may not use (9 atoms): 11 s on 4 vCPUs (AMD EPYC).", "Our DFT code, r²SCAN+rVV10 single point, 8 runs (9 atoms): from 7 s (50 k-points, light settings) to 25 s (64 k-points, spin-polarised, light settings) on 4 vCPUs, summing to 1.9 min.", "Our DFT code, r²SCAN+rVV10 single point, 11 runs (spin-polarised): from 4 s (18 atoms, 25 k-points, light settings) to 13 s (9 atoms, 192 k-points) on 16 vCPUs (AMD EPYC), summing to 80 s.", "Our DFT code, r²SCAN+rVV10 relaxation, 6 runs (spin-polarised): from 5 s (9 atoms, 36 k-points, 2 steps) to 26 s (18 atoms, 120 k-points, 3 steps) on 16 vCPUs (AMD EPYC), summing to 72 s.", "Our DFT code, r²SCAN+rVV10 single point with band energies, 4 runs (18 atoms, spin-polarised): from 10 s (24 k-points, bands at 12 k-points) to 30 s (120 k-points, bands at 154 k-points) on 16 vCPUs (AMD EPYC), summing to 91 s.", "Our DFT code, r²SCAN+rVV10+SOC single point with band energies (18 atoms, 24 k-points, bands at 12 k-points): 49 s on 16 vCPUs (Intel Xeon).", "Together these used 86 vCPU-minutes."]}}